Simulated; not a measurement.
{"property": "binding of a point defect to a dislocation", "host": "InP", "host_structure": "zinc-blende", "dislocation": "perfect 60° dislocation", "burgers_vector": "1/2⟨110⟩, 4.18 Å long", "line": "⟨110⟩", "glide_plane": "{111}", "core": "P core", "form": "glide set, with a 5/7 ring and a single period (rings as seen along the line)", "defect": "Ti in place of In", "series": ["Substitutes for In, and its vacancy, at the perfect 60° dislocation (P core) in InP, by defect", "Ti in place of In at the dislocations of InP, by dislocation"], "definition": "The defect's energy in the perfect crystal less that at its best place found at the core, each over the same cell without it, so that a positive value means attraction. The defect is defined by the atoms added and removed, and may take any shape. The main value has the Fermi level 63% of the way up each method's own gap, which is about as near to the middle as the clean cores stay neutral in HSE06, and on each side the charge that HSE06 makes stable there, among those found. The cores' own bands keep their filling.", "cell": "A periodic cell of 576 atoms, 16.7 Å long along the line, has two straight dislocations of opposite sign. Each lies 20 Å from the nearest other, and the cell was strained to cancel its mean stress, except along the line. They were begun undissociated, and the cell is too small for widely split partials. The two cores are chemically unlike, and can carry opposite charges, which shifts each one's electrostatic potential. One dislocation takes the defect.", "method": "Plane-wave PAW DFT in our DFT code, at 0 K, with no vibrations or spin–orbit coupling. Every run has a cutoff of 330 eV (the middle of its fade, and below the program's default for many elements) and Gaussian smearing of 0.01 eV. r²SCAN relaxed the structures, at its own lattice. The values in HSE06 and a dielectric-dependent r²SCAN hybrid (10.3% exact exchange, which is 1/ε∞ in r²SCAN) are single points on those. Each supercell's energy follows our DFT code's search for lower electronic states, magnetic ones included. The reference is a perfect supercell of 576 atoms with the same length along the line. Forces are under 0.02 eV/Å, at the k-point (¼, ¼, ¼). Charged cells have Kumagai and Oba's correction, with r²SCAN's static permittivity (a mean of 12.7), and the two cells are aligned by the potential at the atoms farthest from the cores. A charge counts only where our own test finds its carriers bound to the defect, and not spread through the cell or along a core. A carrier that only a hybrid's own relaxation would trap is missed.", "search": "At the core the learned potential PET-MAD made 57 relaxations, from unlike sites and from random leaps. At each charge of the main search another learned potential relaxed 37 starts. DFT relaxed 13 structures: the lowest of those and some sites picked for their strain or bonding, and at other charges its own lowest and some with a bond opened. The perfect crystal was searched likewise, with 4 in DFT.", "known_errors": "This kind of calculation missed its small check against measurements. In Si, r²SCAN binds neutral O 44% and neutral B 90% more strongly than measured, and neutral Au 53% more weakly, though measurements average over sites. A weaker check of sites, mostly against images of nitride alloys, passed with 9 of 10: in eight cases in GaN, AlN and diamond (four from one experiment) r²SCAN puts the solute on the observed side of the core, as its size alone would, and in GaN it picks the dislocation that gathers more Al, but not the one that gathers more Mg. Binding energies in other hosts, and the charge levels, are unchecked. In 15 repeats, a cell with 1.8 times the atoms changed r²SCAN's binding by 0.025 eV (3%) on average, and by up to 0.08 eV (20%) for a charged dopant in GaAs. In 5, a longer line changed it by 0.016 eV (1%) on average. In 29 random cases, two searches from different seeds, one twice as wide and neither with exchanges of atoms, gave main values within 0.05 eV in 25. For a vacancy and an interstitial in SiC they differed by 0.6 and 0.7 eV (19 and 66%). In 6 cases the energy at some charge differed by over 0.1 eV, so the other charges and the levels are less sure. On 67 bindings in 14 semiconductors, r²SCAN in VASP differed by 0.024 eV (2%) on average, and at most by 0.18 eV (43%), for Cu in InP. That leaves out five in which VASP ended in another spin state, and those in which it gave no value. In 58 tests of r²SCAN, PBEsol and RPBE on small cells, these settings gave forces within 0.5% of those at 600 eV with the default cores.", "charge": {"at_the_core": 0, "in_the_perfect_crystal": 0}, "binding_energy_eV": {"r²SCAN": 0.84, "HSE06": 0.83, "dielectric-dependent r²SCAN hybrid": 0.83}, "agreement": "All find attraction. They span 0.01 eV, or 1% of their mean size.", "by_charge": {"+1": {"r²SCAN at the core": "5 P at 2.40–2.64 Å, 0.0 μB", "r²SCAN in the perfect crystal": "4 P at 2.41–2.42 Å, 0.0 μB", "binding_eV": {"r²SCAN": 0.95, "HSE06": 1.0}}, "0": {"r²SCAN at the core": "5 P at 2.41–2.69 Å, 1.0 μB", "r²SCAN in the perfect crystal": "4 P at 2.46 Å, 1.0 μB", "binding_eV": {"r²SCAN": 0.84, "HSE06": 0.83}}, "−1": {"r²SCAN at the core": "leaves electrons in a band", "r²SCAN in the perfect crystal": "4 P at 2.49 Å, 2.0 μB, and metastable, as freeing carriers to a band gains 0.24 eV"}}, "charge_levels": {"about": "Transitions between the charges that count, in eV above the perfect crystal's valence edge, so with no shallow, hydrogen-like ones. HSE06 has only the charges that r²SCAN makes stable, or nearly so, in or near its gap, at the core or in the crystal. The core's are given only within the window in which the clean core stays neutral, as judged by the clean array's bands and by opening or forming a bond to trap two carriers, with like trials of one.", "r²SCAN": {"crystal's_gap": 1.03, "in_the_perfect_crystal": {"+1/0": 0.66}, "window": [0.53, 0.89], "at_the_core": {"+1/0": 0.77}, "binding_eV_with_the_Fermi_level_at_the_window's_ends": [0.95, 0.84]}, "HSE06": {"crystal's_gap": 1.36, "in_the_perfect_crystal": {"+1/0": 0.59}, "window": [0.81, 1.2], "at_the_core": "none found", "binding_eV_with_the_Fermi_level_at_the_window's_ends": [0.83, 0.83]}}, "by_place": {"about": "r²SCAN's binding at each unlike place that it relaxed, with the charge 0 there and in the perfect crystal.", "columns": ["x from the core's middle (Å)", "y", "the clean site's volume (% over the crystal's)", "nearest atoms", "binding (eV)"], "rows": [[-1.6, 0.9, -2.5, "5 P at 2.41–2.69 Å", 0.84], [1.6, -2.4, -6.5, "4 P at 2.40–2.46 Å", 0.35], [1.6, -2.0, -6.5, "5 P at 2.45–2.73 Å", 0.35], [-8.4, 11.4, 0.0, "4 P at 2.45–2.47 Å", 0.02, "between the dislocations"], [1.3, 4.3, 8.2, "4 P at 2.48–2.58 Å", -0.08]]}, "structures_in_r²SCAN": {"about": "Of the main states. Atoms are given in Å from the guest, with z along the line, and at the core y normal to {111}. The crystal's nearest neighbours are 2.56 Å apart. A Löwdin charge depends on its basis, and suits only a comparison of the two places.", "clean_core": {"period_ang": 4.18, "in_8.35_ang_of_line": {"rings_of_3_4_5_or_7_atoms": {"5": 2, "7": 6}, "atoms_without_their_four_usual_neighbours": {"P bonded to 2 In and 1 P": 2, "P bonded to 3 In and 1 P": 2}}, "shortest_and_longest_bonds_ang": {"In–P": [2.49, 2.72], "P–P": [2.21, 2.21]}, "least_and_greatest_bond_angle_deg": [83, 136]}, "at_the_core": {"ang_from_the_core's_middle": 1.8, "side": "away from the extra half-plane (stretched)", "clean_site's_Voronoi_volume_percent_over_the_crystal's": -2.5, "clean_site's_neighbours": {"P": 4}, "electron's_potential_energy_at_the_clean_site_over_the_far_atoms'_eV": 0.03, "nearest_atoms": "5 P at 2.41–2.69 Å", "ang_off_its_site": 0.38, "host_atoms_that_moved_over_0.3_bonds": 0, "Lowdin_charge_e": 0.86, "moment_added_to_the_cell_muB": 1.0, "guest's_Hirshfeld_moment_muB": 0.82, "atoms": ["Ti 0.00 0.00 0.00", "P 0.72 -0.90 2.12", "P 0.42 -1.08 -2.14", "P 0.35 2.51 0.06", "P 2.25 -0.87 -0.99", "P -2.60 -0.71 -0.08", "In -0.16 -3.34 1.74", "In -0.90 3.48 -2.01", "In -0.90 3.51 2.09", "In -0.32 0.15 4.18", "In -0.44 0.13 -4.23", "P 2.56 -0.91 3.33", "In -0.18 -3.53 -2.48", "In -3.86 0.17 1.97", "In 2.85 3.39 0.16", "In -3.93 0.18 -2.07", "P 0.82 -4.39 -0.36", "In 3.05 -3.31 -0.65"]}, "in_the_perfect_crystal": {"nearest_atoms": "4 P at 2.46 Å", "ang_off_its_site": 0.0, "host_atoms_that_moved_over_0.3_bonds": 0, "Lowdin_charge_e": 0.94, "moment_added_to_the_cell_muB": 1.0, "guest's_Hirshfeld_moment_muB": 0.85, "relaxation_volume_from_the_cell's_pressure_ang3": -6.0, "atoms": ["Ti 0.00 0.00 0.00", "P -2.32 -0.83 0.02", "P 0.01 2.46 -0.02", "P 1.14 -0.83 2.02", "P 1.16 -0.80 -2.02", "In 1.20 -3.38 -2.07", "In 3.58 0.00 2.07", "In -3.59 0.00 -2.07", "In -1.19 3.38 2.07", "In 1.20 -3.39 2.09", "In 3.60 0.00 -2.09", "In -2.41 -3.40 0.01", "In -3.60 -0.01 2.08", "In -1.20 3.40 -2.08", "In 2.40 3.40 -0.01", "In 0.00 -0.01 4.16", "In 0.01 0.00 -4.16"]}}, "run_times": ["r²SCAN relaxation of the host alone in the dipole's cell, with a search for lower electronic states, in our DFT code (576 atoms): 53 s on one H200.", "a search of a defect's sites and shapes, with the learned potential PET-MAD, 2 runs (576 atoms): 232 to 323 s each on 16 vCPUs (AMD EPYC, Intel Xeon).", "r²SCAN relaxation of the defect in the dipole's cell, with a search for lower electronic states, in our DFT code, 13 runs (576 atoms): 102 to 224 s each on one H100.", "relaxations with a learned potential, and not DFT, 6 runs (576 atoms): 2 to 7 s each on one shared H100.", "HSE06 single point of the defect in the dipole's cell, with a search for lower electronic states, in our DFT code, 2 runs (576 atoms): 147 to 277 s each on one H100.", "HSE06 single point of the host alone in the dipole's cell, with a search for lower electronic states, in our DFT code (576 atoms): 116 s on one H100.", "r²SCAN relaxation of carriers that the clean core traps, in the dipole's cell, with a search for lower electronic states, in our DFT code (576 atoms): 379 s on one H200.", "HSE06 single point of carriers that the clean core traps, in the dipole's cell, with a search for lower electronic states, in our DFT code (576 atoms): 240 s on one H200.", "r²SCAN relaxation of carriers that the clean core traps, in the dipole's cell, with a search for lower electronic states, in our DFT code, 7 runs (576 atoms): 55 to 415 s each on one H100.", "r²SCAN relaxation of the host after the guest has left, in the dipole's cell, with a search for lower electronic states, in our DFT code (576 atoms): 72 s on one H100.", "HSE06 single point of carriers that the clean core traps, in the dipole's cell, with a search for lower electronic states, in our DFT code, 2 runs (576 atoms): 127 to 142 s each on one H100.", "dielectric-dependent r²SCAN hybrid single point of the defect in the dipole's cell, with a search for lower electronic states, in our DFT code (576 atoms): 246 s on one H100.", "dielectric-dependent r²SCAN hybrid single point of the host alone in the dipole's cell, with a search for lower electronic states, in our DFT code (576 atoms): 153 s on one H100.", "r²SCAN relaxation of the host alone in the perfect supercell, with a search for lower electronic states, in our DFT code (576 atoms): 46 s on one H100.", "r²SCAN relaxation of the defect in the perfect supercell, with a search for lower electronic states, in our DFT code, 4 runs (576 atoms): 92 to 191 s each on one H100.", "HSE06 single point of the defect in the perfect supercell, with a search for lower electronic states, in our DFT code, 3 runs (576 atoms): 146 to 676 s each on one H100.", "HSE06 single point of the host alone in the perfect supercell, with a search for lower electronic states, in our DFT code (576 atoms): 111 s on one H200.", "dielectric-dependent r²SCAN hybrid single point of the defect in the perfect supercell, with a search for lower electronic states, in our DFT code (576 atoms): 590 s on one H100.", "dielectric-dependent r²SCAN hybrid single point of the host alone in the perfect supercell, with a search for lower electronic states, in our DFT code (576 atoms): 148 s on one H200."]}